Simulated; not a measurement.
{"formula": "Na4AlV3O8", "space_group": "C2/m", "property": "refractive index and optical absorption", "method": {"name": "r²SCAN+U by independent particles, moved to HSE06's gap, without excitons, local fields, phonons or spin–orbit coupling", "program": "dft", "known_error": "We have no test on magnets, and in our tests on 54 other crystals with direct gaps over 1.2 eV, it missed the refractive index measured below the gap by 3% on average."}, "notes": ["The onsets share the error of HSE06's gap. In our tests on seven magnetic oxides of Ti or V, HSE06's gap was 0.9 to 2.2 eV wider than the measured one.", "Coordinates of k are in the reciprocal axes of the conventional cell.", "The remaining notes are on the crystal's structure and ground state.", "In our tests on oxides, the gap in r²SCAN with a U missed measured ones by 0.5 eV on average, and was about as often too wide as too narrow.", "r²SCAN+U can choose the wrong magnetic order, or give one to a crystal that really has none.", "With a U, an order of the d orbitals can distort a crystal far more than it really does."], "caution": "Some of these results are doubtful; see the notes after them.", "structure": {"cell": {"a": 10.405, "b": 5.917, "c": 6.331, "beta": 122.89}, "sites": [["Na", "2a", 0, 0, 0], ["Na", "2b", 0, 0.5, 0], ["Na", "4e", 0.25, 0.25, 0], ["Al", "2c", 0, 0, 0.5], ["V", "2d", 0, 0.5, 0.5], ["V", "4f", 0.25, 0.25, 0.5], ["O", "4i", 0.2254, 0, 0.6939], ["O", "4i", 0.264, 0, 0.2976], ["O", "8j", 0.0121, 0.2408, 0.3016]], "relaxed_in": "r²SCAN+U (U = 1 eV on V)", "starting_structure": "a calculated one from the Alexandria database"}, "values": {"refractive_index_at_long_wavelengths": 1.91, "electronic_permittivity": 3.67, "refractive_index_at_589_nm": 1.99, "refractive_index_at_589_nm_by_polarisation": {"nearly perpendicular to the ab plane": 1.81, "at 8° from a": 1.96, "along b": 2.17}, "birefringence_at_long_wavelengths": 0.251, "birefringence_at_589_nm": 0.357, "abbe_number": 11, "onset_of_direct_absorption_at_1_per_μm_eV": 2.88, "onset_above_band_gap_eV": 0.24, "onset_of_direct_absorption_at_10_per_μm_eV": 2.92, "direct_absorption_at_589_nm_per_μm": 0, "efficiency_of_an_ideal_solar_cell_0.5_μm_thick_by_direct_absorption_percent": 5.2}, "ground_state": {"method": "r²SCAN+U", "program": "dft", "energy_above_hull_meV_per_atom": 20, "magnetic_order": "ferrimagnetic", "kind_of_order_is_decided_in_this_method": false}, "notes_on_the_results": {"notes": ["Every transition is moved up by 1.46 eV, which makes the least direct gap 2.88 eV, as in HSE06. The band gap in HSE06 is 2.65 eV, and without phonons nothing is absorbed between the two. The calculated cell is nearly 4 copies of a smaller one, whose bands it folds together, so the least direct gap here may be an indirect gap of that smaller cell.", "The transition across r²SCAN+U's least direct gap, at the zone-boundary point k = (1, 0, 0) in this cell's folded zone, is forbidden or nearly so: its Kane energy 2|p|²/m is under 0.01 eV. No transition at that point up to 3.0 eV higher has a mean Kane energy of 1 eV. But absorption is strong just above that gap, so the transition across the least direct gap doesn't describe the edge.", "Some polarisation reaches 1 per μm at 2.88 eV, and at 3.35 eV all of them do, a spread of 0.46 eV. The first polarisation lies along b and the last nearly perpendicular to the ab plane, 90° apart.", "Up to 10 eV, the mean ε₂, smoothed by 0.1 eV, has peaks of 1.6 at 3.0 eV, 0.57 at 4.3 eV, 1.5 at 6.7 eV and 5.9 at 9.1 eV.", "Sunlight (AM1.5G) offers 4.5 mA/cm² above the band gap of 2.65 eV, of which a film 500 nm thick on a mirror, with no reflection at its front, absorbs 2.4 by direct transitions. With only the radiative loss of a perfect absorber with that gap, a film's efficiency would be 5.2%. That is as uncertain as the absorption near the edge.", "The shift exceeds the gap that it corrects, so the strength of the absorption near the edge is uncertain. Where that absorption is strong, the index is uncertain too, even at long wavelengths. In a magnet one shift for all transitions is crude, and those within an ion's own shell, which colour many such crystals, are missing.", "The remaining notes are on the crystal's structure and ground state.", "The crystal's relaxation began in space group R-3m with 16 atoms in the primitive cell, and didn't keep that symmetry.", "The magnetic order is undecided, since the lowest states are too close to rank with confidence.", "The gap depends on the order: in r²SCAN+U and on the same k-points, another state, with opposed spins and no net moment, has a gap that is 0.08 eV wider."]}, "run_times": {"this_property": ["HSE06 single point with band energies (16 atoms, 48 k-points, bands at 3 k-points, spin-polarised): 43 s on 16 vCPUs (Intel Xeon).", "r²SCAN+U single point with independent-particle optics (16 atoms, 400 k-points, 119 bands, k·p interpolation between the k-points, spin-polarised): 1.9 min on 16 vCPUs (Intel Xeon).", "r²SCAN+U single point with independent-particle optics (16 atoms, 400 k-points, 1 k-point for the optics, 35 empty bands, spin-polarised): 88 s on 16 vCPUs (Intel Xeon).", "Together these used 65 vCPU-minutes."]}}